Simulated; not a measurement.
{"formula": "C26H38N4NiO4", "space_group": "P-1", "property": "band gap", "method": {"name": "HSE06, without phonons or spin–orbit coupling", "program": "dft", "known_error": "In our tests on 44 magnetic insulators of 3d metals, HSE06 missed the measured gap, mostly an edge of absorption, by 0.7 eV on average, and was usually too wide."}, "notes": ["The least direct gap is taken within one spin.", "Excitations within a partly filled d shell can absorb light far below this gap.", "Coordinates of k are in the reciprocal axes of the conventional cell.", "The remaining notes are on the crystal's structure and ground state.", "r²SCAN+rVV10 can choose the wrong magnetic order, or give one to a crystal that really has none."], "caution": "The crystal's structure or ground state is in some doubt; see the notes after the results.", "values": {"band_gap_eV": 3.07, "gap_type": "between opposite spins", "valence_top_at": "zone-boundary point k = (0.5, 0, 0.5)", "conduction_bottom_at": "zone-boundary point k = (0.5, 0, 0)", "least_direct_gap_eV": 3.13, "least_direct_gap_at": "zone-boundary point k = (0.5, 0, 0.5)"}, "structure": {"cell": {"a": 7.323, "b": 8.531, "c": 10.809, "alpha": 75.5, "beta": 72.03, "gamma": 70.97}, "sites": [["N", "2i", 0.0079, 0.2383, 0.8446], ["N", "2i", 0.286, 0.8618, 0.9369], ["H", "2i", 0.0115, 0.2612, 0.5008], ["H", "2i", 0.0052, 0.4921, 0.83], ["H", "2i", 0.1343, 0.5963, 0.0167], ["H", "2i", 0.1397, 0.6036, 0.2988], ["H", "2i", 0.1335, 0.8192, 0.2717], ["H", "2i", 0.1278, 0.3415, 0.9469], ["H", "2i", 0.2042, 0.1005, 0.6985], ["H", "2i", 0.2109, 0.3147, 0.6686], ["H", "2i", 0.2418, 0.001, 0.507], ["H", "2i", 0.3353, 0.1808, 0.4318], ["H", "2i", 0.3208, 0.1647, 0.7912], ["H", "2i", 0.3463, 0.5945, 0.4791], ["H", "2i", 0.3984, 0.567, 0.0893], ["H", "2i", 0.3854, 0.9326, 0.0705], ["H", "2i", 0.4684, 0.6437, 0.1989], ["H", "2i", 0.479, -0.0204, 0.3917], ["H", "2i", 0.5106, 0.7022, 0.8236], ["H", "2i", 0.5119, 0.616, 0.6404], ["H", "2i", 0.4277, 0.2126, 0.0277], ["Ni", "1a", 0, 0, 0], ["C", "2i", 0.0003, 0.3777, 0.9042], ["C", "2i", 0.0366, 0.84, 0.7744], ["C", "2i", 0.051, 0.1684, 0.3252], ["C", "2i", 0.0585, 0.7441, 0.5722], ["C", "2i", 0.1556, 0.7151, 0.2223], ["C", "2i", 0.197, 0.203, 0.7446], ["C", "2i", 0.2466, 0.7658, 0.7545], ["C", "2i", 0.2624, 0.6622, 0.5604], ["C", "2i", 0.3286, 0.0608, 0.4167], ["C", "2i", 0.3667, 0.6775, 0.1346], ["C", "2i", 0.3541, 0.7768, 0.8412], ["C", "2i", 0.3537, 0.6748, 0.6497], ["C", "2i", 0.4148, 0.8227, 0.0263], ["O", "2i", 0.0755, 0.0868, 0.1278], ["O", "2i", 0.2468, 0.0821, 0.3087]], "relaxed_in": "r²SCAN+rVV10", "starting_structure": "a measured one from the Crystallography Open Database"}, "ground_state": {"method": "r²SCAN+rVV10", "program": "dft", "energy_above_hull_meV_per_atom": 167, "band_gap_eV": 1.99, "magnetic_order": "ferromagnetic", "kind_of_order_is_decided_in_this_method": false}, "notes_on_the_results": {"notes": ["The valence top is in the minority spin, and the conduction bottom in the other.", "The remaining notes are on the crystal's structure and ground state.", "Its volume ends 7% smaller than in the measured structure from which it began. The calculation leaves out thermal and zero-point expansion.", "The magnetic order is undecided, since the lowest states are too close to rank with confidence. The spins lie 7.3 Å or more apart and hardly couple, so they would be paramagnetic at all but the lowest temperatures.", "The gap depends on the order: in r²SCAN+rVV10 and on the same k-points, another state, with opposed spins and no net moment, has a gap that is 0.06 eV wider."]}, "run_times": {"this_property": ["HSE06 single point with band energies (73 atoms, 12 k-points, bands at 6 k-points, spin-polarised): 52 s on 32 vCPUs (Intel Xeon)."]}}